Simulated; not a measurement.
{"formula": "Y2AgAl", "space_group": "P4/mmm", "property": "electric field gradients and quadrupole couplings", "method": {"name": "r²SCAN", "program": "dft", "known_error": "In our tests on 74 crystals, 83 quadrupole couplings of various elements lay typically 10% from the measured ones, and within 25% four times in five, though small ones can be far off."}, "notes": ["The gradients are for atoms at rest. Vzz is the tensor's principal value of largest size. A coupling is the size of eQVzz/h, for the isotope's tabulated quadrupole moment Q (Stone, IAEA, INDC(NDS)-0833, 2021)."], "caution": "Some of these results are doubtful; see the notes after them.", "values": {"sites": {"Y": {"Vzz_1e21_V_per_m2": 0.41, "asymmetry": 0.32}, "Ag": {"Vzz_1e21_V_per_m2": 0.46, "asymmetry": 0.0}, "Al": {"Vzz_1e21_V_per_m2": 0.74, "asymmetry": 0.0, "Vzz_axis": "along c", "isotope": "27Al", "quadrupole_coupling_size_MHz": 2.63, "highest_NQR_line_MHz": 0.789}}}, "structure": {"cell": {"a": 5.162, "c": 3.604}, "sites": [["Y", "2e", 0, 0.5, 0.5], ["Ag", "1a", 0, 0, 0], ["Al", "1c", 0.5, 0.5, 0]], "relaxed_in": "r²SCAN", "starting_structure": "a calculated one from the Alexandria database"}, "ground_state": {"method": "r²SCAN", "program": "dft", "energy_above_hull_meV_per_atom": 25, "magnetic_order": "none"}, "notes_on_the_results": {"notes": ["By Löwdin's projections, Al's p orbital along the axis of Vzz holds 0.78 electrons, and the two across it 0.93 each on average. These counts move charge from anions to cations, so they compare only between sites with like neighbours, and to about 0.03 electron. In our tests an imbalance of under 0.2 electron followed the gradient poorly.", "At Y and Ag, a coarser mesh of k-points may change the gradient by up to a quarter, or by 0.04 × 10²¹ V/m² where it is small.", "The remaining notes are on the crystal's structure and ground state.", "Another structure of this formula, one from Alexandria in space group P4/mmm too but with its atoms arranged differently, lies 15 meV per atom below the crystal."]}, "run_times": {"this_property": ["r²SCAN single point with electric field gradients (4 atoms, 10,164 k-points): 8 s on 16 vCPUs (Intel Xeon).", "r²SCAN single point with electric field gradients (4 atoms, 3,872 k-points): 33 s on 4 vCPUs (Intel Xeon).", "r²SCAN single point (4 atoms, 2,106 k-points): 13 s on 4 vCPUs (Intel Xeon).", "Together these used 5.2 vCPU-minutes."]}}